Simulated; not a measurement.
{"material": "amorphous C₈₅Si₉N₆ at 3.176 g/cm³", "nominal_atomic_percent": {"C": 85.0, "N": 6.0, "Si": 9.0}, "how_its_cells_were_made": "Learned potentials (NEPs) cooled 6 melts of about 100 atoms (starting temperature 5200 to 5900 K) at 12 to 210 K/ps, at the stated density. Of several coolings of each, the amorphous one of lowest energy was annealed by the learned potential PET-MAD. The amorphous ones were 6 from NEP89. VASP, in r²SCAN+rVV10 without spin, then relaxed each glass's atoms at 0 K. Springs hindered gas molecules from forming while it was hot. The density is an input. So fast a quench leaves far more dangling bonds than a real film has, and the composition may really crystallise or unmix.", "cells": 5, "density": {"method": "It's an input.", "g_per_cm3": 3.18}, "pressure": {"method": "The static pressure at that density, in r²SCAN+rVV10 by our DFT code.", "known_error": "It was within 1.5 GPa of VASP's in 19 films. It depends on the quench, and isn't a prediction of a deposited film's stress.", "caution": "Some of these results are doubtful; see the notes after them.", "gpa": 12.2, "notes_on_the_results": {"caution": ["At this density the quenched network is strongly compressed, so the values below aren't those of a film that is free of stress."]}}, "thermal_conductivity": {"method": "Calculated by the harmonic theory of Allen and Feldman, in r²SCAN+rVV10 without spin, by our plane-wave PAW DFT code. That relaxed each cell's atoms again at its volume, to 0.003 eV/Å, and found its force constants by perturbation theory, at 500 eV and the k-point (¼, ¼, ¼). They were interpolated to 4×4×4 wavevectors. The long-ranged forces of the Born charges are left out in every cell, where the filled and empty levels at that k-point, which may be a defect's, lie within 0.5 eV, and the levels there are smeared by 0.05 eV. A mode's diffusivity sums its couplings to the others by the heat flux, and we gave that sum's delta function a Gaussian's standard deviation of 2.7 to 2.8 meV, which is four spacings of the lower half of the modes. The modes have Bose–Einstein statistics, and the structure is frozen at every temperature. Anharmonicity, the long free paths of sound waves, any electrons' heat and a film's interfaces are left out.", "known_error": "It failed its check, and can read far too low. For 17 films of silicon nitride, silicon and carbon at room temperature, it gave a median 0.7 of the measured value, and 0.4 to 1.0 for eight in ten. It told them apart no better than one constant does. Hydrogenated silicon came out at a third of the measured value, and a bulk diamond-like carbon at under a tenth. Three carbon films read 0.8 to 1.5 at room temperature, and 0.4 to 0.9 at 100 K.", "numerical_tests": "In tests on ten networks' cells, more k-points moved the value at 300 K by 1% or less, and the Born charges' forces by up to 3%. Twice the atoms raised silicon's by 11%. VASP's force constants, with our own sum, agreed within about 1% in one cell.", "cautions": ["Some of these results are doubtful; see the notes after them."], "at_300_k_w_per_m_k": 1.82, "its_standard_error_over_the_cells": 0.02, "by_cell_at_300_k_w_per_m_k": {"1": 1.82, "2": 1.76, "3": 1.84, "4": 1.88, "5": 1.79}, "thermal_diffusivity_at_300_k_mm2_per_s": 0.854, "by_temperature_w_per_m_k": {"100 K": 0.435, "150 K": 0.813, "200 K": 1.19, "250 K": 1.53, "300 K": 1.82, "400 K": 2.25, "500 K": 2.54, "600 K": 2.73}, "notes_on_the_results": {"cautions": ["In cells 1, 2, 3 and 5, halving or doubling the Gaussian changes the value at 300 K by 12 to 17%.", "In every cell, halving or doubling the Gaussian changes the value at 100 K by 32 to 49%."]}}, "minimum_thermal_conductivity": {"method": "Cahill and Pohl's formula, for comparison, with the speeds of sound from Voigt's averages of VASP's r²SCAN+rVV10 elastic constants. For those a learned potential proposed how the ions follow a strain.", "known_error": "For 17 films, the value at 300 K was a median 0.75 of the measured one, and 0.55 to 1.5 for eight in ten. It told them apart no better than one constant does.", "longitudinal_and_transverse_speeds_km_per_s": [14.2, 8.6], "at_300_k_w_per_m_k": 1.9, "at_high_temperature_w_per_m_k": 4.7}, "thermodynamics": {"method": "Our harmonic sums over the same r²SCAN+rVV10 modes of our DFT code, at constant volume.", "known_error": "They weren't checked against measurements. They leave out anharmonicity, expansion, the glass transition and the configurational entropy.", "heat_capacity_j_per_g_k": {"100 K": 0.0814, "150 K": 0.206, "200 K": 0.357, "250 K": 0.516, "300 K": 0.67, "400 K": 0.939, "500 K": 1.15, "600 K": 1.3}, "vibrational_entropy_at_300_k_j_per_k_and_mole_of_atoms": 4.99, "zero_point_energy_mev_per_atom": 158.0}, "vibrations": {"method": "Our sums over the same harmonic r²SCAN+rVV10 modes and Allen–Feldman diffusivities of our DFT code, with the cells pooled. A participation ratio is 1 where all atoms share a mode's energy equally.", "known_error": "They weren't checked against measurements. In four cells of various glasses, VASP's wavenumbers agreed within about 5 cm⁻¹ (root mean square). So small a cell describes the lowest band poorly, and overstates a localised mode's participation ratio.", "columns": ["per cent of the modes", "their mean diffusivity in mm²/s", "per cent of the conductivity at 300 K", "their mean participation ratio at Γ"], "by_wavenumber_per_cm": {"0 to 100": [0.1, 7.671, 2.3, null], "100 to 200": [1.3, 3.376, 13.0, 0.13], "200 to 300": [4.3, 1.315, 16.1, 0.26], "300 to 400": [6.8, 0.912, 15.9, 0.32], "400 to 500": [7.9, 0.812, 14.1, 0.41], "500 to 600": [8.1, 0.77, 11.6, 0.48], "600 to 700": [9.1, 0.722, 9.9, 0.5], "700 to 800": [9.1, 0.658, 7.2, 0.49], "800 to 900": [8.8, 0.569, 4.7, 0.43], "900 to 1000": [8.7, 0.424, 2.6, 0.37], "1000 to 1100": [8.9, 0.313, 1.5, 0.33], "1100 to 1200": [8.2, 0.212, 0.7, 0.3], "1200 to 1300": [6.8, 0.124, 0.2, 0.22], "1300 to 1400": [4.9, 0.062, 0.1, 0.14], "1400 to 1500": [3.0, 0.019, 0.0, 0.07], "1500 to 1600": [2.2, 0.014, 0.0, 0.06], "1600 to 1700": [1.4, 0.011, 0.0, 0.04], "1700 to 1800": [0.3, 0.003, 0.0, 0.02], "1800 to 1900": [0.2, 0.0, 0.0, 0.02]}}, "notes_on_the_results": {"remarks": ["One melt gave no relaxation. The relaxation stalled."]}, "run_times": ["r²SCAN+rVV10 relaxation, perturbation theory and Allen–Feldman sums in our DFT code, 5 runs (100 atoms): 285 to 336 s each on 16 vCPUs (AMD EPYC)."]}